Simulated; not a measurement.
{"formula": "Al17O21N3", "space_group": "P1", "property": "point defect", "of": {"defect": "Al on N's site", "site": ["N", "1a", 0.4823, 0.2355, 0.5063]}, "method": {"name": "HSE06 supercell at one k-point, with the atoms held where r²SCAN left them after a search in PBEsol, and corrected for its size", "program": "VASP 6.6.1, with our DFT code for the band gap and the permittivities, and pydefect 0.10.1 for the correction"}, "notes": ["VASP then ran HSE06 on six of the defect's structures and on the perfect cell, with the atoms held. Those are the states that were stable in r²SCAN or might become so, and the hybrid hasn't tested any other charge. The valence-band top is the perfect cell's highest level, moved by r²SCAN's step from its k-point to the true top, and the gap of 5.9 eV is HSE06's by our DFT code.", "Only the nearest neighbours are listed, so longer bonds may be left out.", "The remaining notes are on the crystal's structure and ground state.", "The gap in r²SCAN is typically 20 to 30% too narrow, by our tests."], "caution": "Some of these results are doubtful; see the notes after them.", "values": {"host_band_gap_eV": 5.87, "stable_charges": null, "transition_levels": [{"charges": "+3/0", "above_valence_band_eV": null, "below_conduction_band_eV": null}, {"charges": "0/-1", "above_valence_band_eV": 5.2, "below_conduction_band_eV": 0.67}, {"charges": "-1/-2", "above_valence_band_eV": 5.28, "below_conduction_band_eV": 0.59}]}, "structure": {"cell": {"a": 5.656, "b": 7.923, "c": 9.643, "alpha": 66.24, "beta": 73, "gamma": 89.6}, "sites": [["Al", "1a", 0, 0, 0], ["Al", "1a", 0.0035, 0.9971, 0.5058], ["Al", "1a", 0.0824, 0.7012, 0.8335], ["Al", "1a", 0.1705, 0.1707, 0.6706], ["Al", "1a", 0.1809, 0.6571, 0.1637], ["Al", "1a", 0.2632, 0.6252, 0.5082], ["Al", "1a", 0.3358, 0.3366, 0.8489], ["Al", "1a", 0.3517, 0.3309, 0.3306], ["Al", "1a", 0.419, 0.0327, 0.1677], ["Al", "1a", 0.5026, 0.9963, 0.5072], ["Al", "1a", 0.5951, 0.9652, 0.8413], ["Al", "1a", 0.6521, 0.6619, 0.6833], ["Al", "1a", 0.6692, 0.6589, 0.1627], ["Al", "1a", 0.744, 0.3687, 0.505], ["Al", "1a", 0.8243, 0.3295, 0.8465], ["Al", "1a", 0.8287, 0.8228, 0.3447], ["Al", "1a", 0.9233, 0.294, 0.1779], ["O", "1a", 0.0096, 0.2475, 0.0021], ["O", "1a", 0.0145, 0.2391, 0.5029], ["O", "1a", 0.1456, 0.904, 0.1723], ["O", "1a", 0.1682, 0.4164, 0.1891], ["O", "1a", 0.1678, 0.4046, 0.6833], ["O", "1a", 0.1694, 0.9242, 0.6612], ["O", "1a", 0.3206, 0.089, 0.843], ["O", "1a", 0.3272, 0.0814, 0.3427], ["O", "1a", 0.338, 0.5754, 0.8327], ["O", "1a", 0.3429, 0.5828, 0.3256], ["O", "1a", 0.4944, 0.7577, 0.0202], ["O", "1a", 0.504, 0.2407, 0.9958], ["O", "1a", 0.6619, 0.4175, 0.6837], ["O", "1a", 0.6679, 0.4205, 0.1813], ["O", "1a", 0.6804, 0.9111, 0.6662], ["O", "1a", 0.6897, 0.9046, 0.1726], ["O", "1a", 0.8415, 0.0676, 0.3468], ["O", "1a", 0.8399, 0.5764, 0.8219], ["O", "1a", 0.8477, 0.5951, 0.326], ["O", "1a", 0.9982, 0.7589, 0.5003], ["O", "1a", 1.0001, 0.7455, 0.0138], ["N", "1a", 0.4823, 0.2355, 0.5063], ["N", "1a", 0.5239, 0.7585, 0.506], ["N", "1a", 0.8615, 0.0944, 0.8359]], "relaxed_in": "r²SCAN", "starting_structure": "a calculated one from the Materials Project"}, "ground_state": {"method": "r²SCAN", "program": "our DFT code", "energy_above_hull_meV_per_atom": 52, "magnetic_order": "none"}, "notes_on_the_results": {"notes": ["Charges from +4 to −2 were calculated, in a supercell of 82 atoms whose images lie 9.6 Å apart. There, at one mean-value k-point, away from Γ, VASP relaxed 23 defect structures with PBEsol, and then, with r²SCAN, the best at each charge that the defect held. A relaxation stops, often at its first step in the second functional, once it is predicted to gain under 4 meV more in the first or 8 meV in the second, and that gain is counted. One that runs out of steps may have up to 50 meV left. The size correction (after Kumagai and Oba) uses a static permittivity of 8.9 to 9.5 by axis. Of three sites it is on the one that is lowest at a charge of −2, by 1.64 and 1.64 eV in PBEsol. Its other charges were started only there, and on another site its levels may differ.", "As the Fermi level rises through the gap, the defect's charge seems to go from +3 to 0, then −1, then −2. (+3/0) isn't settled: at a charge of +2, a further electron may well be held like the one before it, but this method can't show by how much. Whatever that state's energy, the charges +3 and +1 cross 5.37 eV above the valence-band top and 0.50 eV below the conduction-band bottom. The charge of 0 may not be stable at all, since the state at a charge of +2 may lie lower. (0/−1) lies 5.20 eV above the valence-band top and 0.67 eV below the conduction-band bottom. (−1/−2) lies 5.28 eV above the valence-band top and 0.59 eV below the conduction-band bottom.", "Counting from the valence-band top, the study from r²SCAN's energies, in the same gap, has (+3/0) unsettled at 5.18 eV; (0/−1) at 5.22 eV; (−1/−2) at 5.45 eV.", "At a charge of −2, it has 4 Al at 2.22 to 2.38 Å and 1 O at 2.67 Å, where N had 4 Al at 1.82 to 1.92 Å and 1 O at 2.85 Å, and lies 0.8 Å off the site, and one Al atom has moved 1.4 Å away from the defect's site. At a charge of −1, with one unpaired electron and 57% of the atoms' spin on two Al and one O, it has 2 O at 2.23 to 2.64 Å and 4 Al at 2.26 to 2.40 Å, where N had 4 Al at 1.82 to 1.92 Å and 1 O at 2.66 Å, and lies 0.8 Å off the site, and one Al atom has moved 1.4 Å away from the defect's site. At a charge of 0, it has 2 O at 1.98 to 2.24 Å and 3 Al at 2.39 Å, where N had 4 Al at 1.82 to 1.92 Å (of which 1 Al is now 2.54 Å away), and lies 1.0 Å off the site, and one Al atom has moved 1.4 Å away from the defect's site. At a charge of +3, with one unpaired electron and 35% of the atoms' spin on one Al, it has 5 O at 1.92 to 2.08 Å, where N had 4 Al at 1.82 to 1.92 Å (of which 4 Al are now 2.66 to 3.07 Å away), and lies 1.7 Å off the site, and one Al atom has moved 2.7 Å away from the defect's site.", "These further numbers aren't settled. By HSE06's own states, at +3, +2, +1, 0, −1 and −2, (+3/0) lies 0.84 eV below the conduction-band bottom, and (+3/+2) lies 0.58 eV inside the conduction band.", "The study in r²SCAN has these doubts, which the hybrid hasn't tested. A separate search, for the crystal's doping limits, found this defect lower, with a formation energy at the valence-band top of −8.59 eV at a charge of +6, −7.88 eV at +5 and 24.79 eV at −3, though perhaps on another site. So a stable charge or a level may be missing or wrong here.", "The charge −1 is stable by only 0.04 eV, which is within this method's error, so it may not be stable at all. HSE06 often makes so wide a gap too narrow, by a few tenths of an eV or, in the widest, by over 2 eV, so levels may lie further from one edge or both than is given, and one just inside the true gap may be missed."], "on_the_method": {"known_error": "This sort of defect wasn't checked systematically, but donors' levels deeper than 0.1 eV were 0.3 eV from measured ones on average, and anion vacancies' 0.5 eV."}}, "run_times": {"this_property": ["Our DFT code, r²SCAN single point (41 atoms, 36 k-points): 31 s on 4 vCPUs (Intel Xeon 6975P-C).", "Our DFT code, HSE06 single point with band energies (41 atoms, 16 k-points, bands at 2 k-points): 3.2 min on 16 vCPUs (AMD EPYC).", "Our DFT code, r²SCAN single point with band energies (41 atoms, 54 k-points, bands at 4 k-points): 38 s on 4 vCPUs (AMD EPYC 9R45).", "Our DFT code, r²SCAN DFPT Γ-point phonons, permittivity and Born charges with their ground state (41 atoms, 36 k-points, further k-points of its own for the field's response): 2.4 min on 16 vCPUs (AMD EPYC).", "pydefect, finite-size charge corrections, 31 runs: 2 to 3 s each on 4 vCPUs, summing to 67 s.", "Its runs, timed or not, include those on the perfect crystal, and the semilocal search for the defect's structures."]}}